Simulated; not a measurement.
{"formula": "ScMnRuAl", "space_group": "F-43m", "property": "altermagnetism and spin splitting", "method": {"name": "r²SCAN", "program": "dft", "known_error": "Its classing of a given order agreed with a second analysis for all 137 antiferromagnets in our tests, so it is as sure as the calculated order and structure."}, "notes": ["In the calculated order, spins are opposed in half of the Mn–Mn pairs at 4.42 Å and in all at 6.25 Å. The real crystal's pattern can be another.", "The remaining notes are on the crystal's structure and ground state.", "r²SCAN can choose the wrong magnetic order, or give one to a crystal that really has none."], "caution": "The crystal's structure or ground state is in some doubt; see the notes after the results.", "structure": {"cell": {"a": 6.254}, "sites": [["Sc", "4a", 0, 0, 0], ["Mn", "4c", 0.25, 0.25, 0.25], ["Ru", "4d", 0.75, 0.75, 0.75], ["Al", "4b", 0.5, 0.5, 0.5]], "relaxed_in": "r²SCAN", "starting_structure": "a calculated one from the Open Quantum Materials Database"}, "values": {"is_altermagnet": false, "largest_spin_moment_within_a_sphere_μB": 3.65}, "ground_state": {"method": "r²SCAN", "program": "dft", "energy_above_hull_meV_per_atom": 2, "magnetic_order": "antiferromagnetic"}, "notes_on_the_results": {"notes": ["It isn't an altermagnet, since a translation takes one spin's atoms to the other's, which makes the two spins' bands the same at every k-point. None of the orders that were searched is one.", "The remaining notes are on the crystal's structure and ground state.", "Calculated moments can open a gap as narrow as this crystal's in one that is really a metal, as r²SCAN's do in TaSe₂, though a real gap may also be wider."]}}